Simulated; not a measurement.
{"formula": "TiSn7O16", "space_group": "Immm", "property": "phonon spectrum", "method": {"name": "harmonic phonons by finite displacements in r²SCAN", "program": "The DFT code for the forces and phonopy 4.13 for the interpolation, with our own scripts for the force constants and sums", "known_error": "In our tests of r²SCAN on insulators without moments, the highest optical frequency at Γ, without any longitudinal shift, was typically 1.3% from the measured one (91 crystals) and the entropy at 298 K 1.2% (62), with nine in ten within about 6 and 4%, but one soft polar mode was 30% too low."}, "notes": ["The force constants are from frozen waves at 5 distinct wavevectors, on a superlattice that is at least 13 Å across.", "The LO–TO splitting is from Born charges and ε∞ found by perturbation theory with r²SCAN.", "The sums over the modes are given whether or not the crystal survives to each temperature, and leave out anharmonicity and thermal expansion.", "An instability between the calculated wavevectors could be missed, as could a weak one to a uniform strain.", "The Debye temperature is that of a Debye spectrum with the same mean frequency, and can lie far from the usual one, which rests on the sound waves.", "The dispersion's lines are in the reciprocal axes of the conventional cell, and run from Γ up to the wave that doubles the primitive cell. A point with * is interpolated, which is least sure for the lowest branches, and can make a real mode imaginary. At ζ = 0 the longitudinal modes have their shift for that direction.", "Wavevectors q are in the reciprocal axes of the conventional cell.", "The values leave out spin–orbit coupling.", "The remaining notes are on the crystal's structure and ground state.", "The gap in r²SCAN is typically 20 to 30% too narrow, by our tests."], "values": {"has_imaginary_modes": false, "highest_frequency_cm-1": 776, "optical_frequencies_at_gamma_cm-1": [99, 100, 101, 106, 123, 131, 136, 149, 183, 194, 197, 203, 206, 211, 224, 229, 233, 240, 241, 247, 256, 257, 258, 263, 270, 283, 287, 290, 291, 293, 303, 304, 322, 323, 341, 345, 384, 402, 432, 438, 466, 471, 495, 504, 518, 519, 530, 536, 537, 543, 552, 552, 557, 562, 590, 594, 597, 598, 601, 602, 612, 621, 674, 700, 729, 734, 741, 746, 771], "frequencies_at_zone_boundary_cm-1": {"q = (1/2, 0, 1/2)": [71, 72, 109, 112, 118, 121, 138, 140, 158, 164, 164, 170, 173, 181, 182, 187, 195, 204, 209, 225, 229, 235, 245, 245, 262, 263, 269, 279, 279, 289, 289, 306, 307, 311, 312, 323, 344, 359, 365, 368, 426, 433, 453, 453, 484, 485, 499, 501, 509, 525, 536, 541, 546, 552, 552, 552, 577, 584, 590, 590, 603, 617, 648, 650, 672, 703, 712, 730, 740, 745, 762, 769], "q = (0, 1/2, 1/2)": [71, 73, 113, 115, 115, 122, 138, 140, 144, 158, 160, 162, 176, 179, 183, 201, 203, 208, 213, 234, 237, 237, 245, 253, 256, 264, 267, 272, 280, 284, 285, 287, 304, 308, 315, 316, 328, 357, 364, 370, 403, 447, 458, 468, 479, 490, 491, 491, 496, 498, 517, 533, 552, 553, 563, 568, 574, 593, 598, 611, 612, 622, 633, 640, 666, 695, 725, 730, 734, 736, 756, 771], "q = (0, 0, 1)": [81, 82, 87, 90, 91, 95, 106, 107, 120, 123, 179, 186, 195, 200, 204, 216, 222, 226, 229, 233, 238, 239, 243, 250, 252, 257, 257, 261, 261, 262, 268, 271, 277, 287, 311, 351, 356, 366, 368, 369, 440, 441, 462, 471, 475, 503, 504, 514, 520, 523, 523, 544, 550, 558, 566, 574, 578, 589, 594, 596, 605, 614, 615, 623, 671, 691, 705, 724, 741, 748, 748, 764], "q = (1/2, 1/2, 0)": [114, 115, 122, 123, 142, 144, 145, 151, 156, 157, 162, 163, 163, 165, 167, 179, 196, 216, 228, 228, 233, 242, 247, 248, 257, 258, 265, 267, 270, 276, 279, 279, 308, 317, 323, 326, 340, 368, 368, 371, 420, 430, 435, 458, 476, 483, 493, 498, 503, 509, 512, 527, 528, 530, 532, 563, 573, 598, 614, 624, 634, 635, 642, 651, 668, 691, 730, 732, 737, 738, 765, 770]}, "dispersion_cm-1": {"(ζ, 0, 0)": {"ζ = 0": [0, 0, 0, 99, 100, 101, 107, 123, 131, 136, 149, 183, 194, 198, 203, 205, 217, 224, 229, 233, 240, 241, 256, 257, 258, 263, 270, 279, 283, 287, 290, 293, 303, 304, 318, 323, 341, 345, 384, 393, 402, 432, 438, 471, 489, 495, 504, 518, 519, 530, 536, 537, 543, 552, 552, 557, 562, 590, 597, 598, 601, 602, 603, 612, 674, 700, 729, 734, 741, 745, 759, 771], "ζ = 1/2*": [61, 89, 90, 92, 121, 129, 135, 142, 144, 167, 167, 169, 175, 178, 186, 188, 194, 210, 224, 232, 243, 248, 249, 256, 256, 260, 268, 269, 272, 273, 276, 296, 298, 305, 330, 334, 351, 352, 374, 381, 410, 439, 440, 456, 474, 497, 498, 510, 511, 516, 532, 540, 545, 551, 553, 561, 569, 586, 589, 591, 603, 620, 644, 651, 677, 696, 720, 722, 741, 750, 755, 774], "ζ = 1": [81, 82, 87, 90, 91, 95, 106, 107, 120, 123, 179, 186, 195, 200, 204, 216, 222, 226, 229, 233, 238, 239, 243, 250, 252, 257, 257, 261, 261, 262, 268, 271, 277, 287, 311, 351, 356, 366, 368, 369, 440, 441, 462, 471, 475, 503, 504, 514, 520, 523, 523, 544, 550, 558, 566, 574, 578, 589, 594, 596, 605, 614, 615, 623, 671, 691, 705, 724, 741, 748, 748, 764]}, "(0, ζ, 0)": {"ζ = 0": [0, 0, 0, 100, 101, 102, 106, 123, 132, 136, 149, 183, 194, 197, 203, 206, 211, 224, 229, 233, 240, 247, 256, 257, 258, 263, 268, 283, 287, 287, 290, 291, 303, 304, 322, 323, 338, 345, 357, 384, 402, 438, 446, 466, 471, 495, 504, 518, 519, 530, 536, 537, 543, 552, 557, 562, 570, 590, 593, 597, 598, 601, 612, 621, 674, 700, 729, 734, 741, 744, 745, 771], "ζ = 1/2*": [57, 86, 95, 100, 120, 124, 132, 140, 142, 152, 164, 171, 173, 182, 189, 195, 205, 222, 227, 239, 240, 244, 252, 254, 258, 259, 262, 263, 268, 277, 285, 290, 290, 295, 308, 337, 342, 353, 368, 377, 415, 430, 457, 469, 473, 480, 480, 495, 496, 515, 530, 530, 538, 558, 561, 568, 576, 594, 595, 596, 622, 627, 634, 637, 669, 697, 714, 722, 745, 747, 749, 772], "ζ = 1": [81, 82, 87, 90, 91, 95, 106, 107, 120, 123, 179, 186, 195, 200, 204, 216, 222, 226, 229, 233, 238, 239, 243, 250, 252, 257, 257, 261, 261, 262, 268, 271, 277, 287, 311, 351, 356, 366, 368, 369, 440, 441, 462, 471, 475, 503, 504, 514, 520, 523, 523, 544, 550, 558, 566, 574, 578, 589, 594, 596, 605, 614, 615, 623, 671, 691, 705, 724, 741, 748, 748, 764]}, "(0, 0, ζ)": {"ζ = 0": [0, 0, 0, 99, 100, 101, 106, 123, 131, 136, 151, 183, 194, 197, 203, 205, 211, 224, 229, 233, 240, 241, 247, 256, 257, 258, 263, 270, 283, 287, 290, 291, 293, 303, 304, 322, 323, 341, 347, 384, 432, 438, 466, 471, 474, 504, 518, 518, 530, 536, 537, 543, 552, 552, 556, 562, 590, 593, 597, 598, 601, 602, 612, 621, 669, 700, 700, 730, 734, 741, 746, 771], "ζ = 1/2*": [47, 50, 87, 88, 105, 108, 109, 118, 125, 141, 160, 164, 187, 188, 203, 206, 214, 221, 222, 230, 240, 243, 247, 258, 261, 266, 269, 270, 270, 273, 282, 286, 290, 290, 297, 327, 347, 351, 359, 378, 425, 450, 467, 467, 488, 501, 504, 509, 516, 525, 545, 549, 551, 554, 560, 566, 585, 589, 593, 598, 604, 612, 613, 622, 667, 696, 707, 725, 735, 744, 751, 767], "ζ = 1": [81, 82, 87, 90, 91, 95, 106, 107, 120, 123, 179, 186, 195, 200, 204, 216, 222, 226, 229, 233, 238, 239, 243, 250, 252, 257, 257, 261, 261, 262, 268, 271, 277, 287, 311, 351, 356, 366, 368, 369, 440, 441, 462, 471, 475, 503, 504, 514, 520, 523, 523, 544, 550, 558, 566, 574, 578, 589, 594, 596, 605, 614, 615, 623, 671, 691, 705, 724, 741, 748, 748, 764]}}, "density_of_states": {"bin_width_cm-1": 40, "percent_of_modes": [0, 1, 6, 7, 8, 6, 13, 7, 4, 3, 2, 4, 8, 7, 5, 6, 3, 2, 6, 2]}, "mean_frequency_cm-1": 384, "mean_frequency_by_element_cm-1": {"Ti": 287, "Sn": 213, "O": 466}, "debye_temperature_of_the_mean_frequency_K": 737, "widest_gap_cm-1": 7, "branch_groups": [{"branches": 40, "range_cm-1": [0, 393], "kinetic_energy_percent": {"Sn": 49, "O": 44}}, {"branches": 32, "range_cm-1": [400, 776], "kinetic_energy_percent": {"O": 95}}], "zero_point_energy_meV_per_atom": 71.5, "vibrational_free_energy_meV_per_atom": {"50 K": 71, "100 K": 70, "200 K": 63, "298 K": 48, "600 K": -31, "1000 K": -191}, "vibrational_entropy_J_per_K_mol_atoms": {"50 K": 0.8, "100 K": 3.7, "200 K": 10.9, "298 K": 17.4, "600 K": 32.1, "1000 K": 44.2}, "isochoric_heat_capacity_J_per_K_mol_atoms": {"50 K": 2.1, "100 K": 6.9, "200 K": 14.2, "298 K": 18.4, "600 K": 22.9, "1000 K": 24.2}, "isochoric_specific_heat_at_298_K_J_per_g_K": 0.39, "mean_on_site_force_constant_N_per_m": {"Ti": 278, "Sn": 419, "O": 235}, "rms_displacement_along_one_axis_at_298_K_Å": {"Ti": 0.065, "Sn": 0.055, "O": 0.073}, "rms_displacement_along_one_axis_at_0_K_Å": {"Ti": 0.039, "Sn": 0.029, "O": 0.053}, "rms_displacement_by_axis_at_298_K_Å": {"Ti": {"a": 0.065, "b": 0.071, "c": 0.056}, "Sn": {"a": 0.057, "b": 0.058, "c": 0.048}, "O": {"a": 0.077, "b": 0.079, "c": 0.063}}}, "structure": {"cell": {"a": 6.7, "b": 6.708, "c": 12.692}, "sites": [["Ti", "2a", 0, 0, 0], ["Sn", "2c", 0.5, 0.5, 0], ["Sn", "4i", 0, 0, 0.2474], ["Sn", "4j", 0.5, 0, 0.1236], ["Sn", "4j", 0.5, 0, 0.3757], ["O", "4e", 0.2988, 0, 0], ["O", "4f", 0.1955, 0.5, 0], ["O", "8l", 0, 0.1904, 0.1189], ["O", "8l", 0, 0.1944, 0.374], ["O", "8m", 0.3058, 0, 0.2499]], "relaxed_in": "r²SCAN", "starting_structure": "an ordered model of a disordered alloy, made by putting other elements into a structure from the Materials Project or the Crystallography Open Database and relaxing it with the learned potential PET-OMat"}, "ground_state": {"method": "r²SCAN", "program": "dft", "energy_above_hull_meV_per_atom": 15, "magnetic_order": "none"}, "notes_on_the_results": {"notes": ["The optical frequencies at Γ are without the shift of the longitudinal modes, which takes none above the highest.", "The zone's boundary is listed only where a wave doubles the cell. The softest mode there has 86% of its kinetic energy on Sn and 14% on O, and moves the atoms mostly along b. Sn moves furthest."]}, "run_times": {"this_property": ["r²SCAN single point (24 atoms, 128 k-points): 28 s on 4 vCPUs (AMD EPYC).", "r²SCAN single point, 105 runs: from 16 s (24 atoms, 128 k-points) to 55 s (48 atoms, 64 k-points) on 16 vCPUs (AMD EPYC), summing to 66 min.", "r²SCAN DFPT permittivity and Born charges with their ground state (24 atoms, 72 k-points, further k-points of its own for the field's response): 33 s on 16 vCPUs (AMD EPYC).", "phonopy, phonon spectrum and thermal properties from given force constants (24 atoms): 9 s on 4 vCPUs (AMD EPYC).", "phonopy, phonon density of states from given force constants (24 atoms): 4 s on 4 vCPUs (AMD EPYC).", "phonopy, phonon dispersion from given force constants (24 atoms): 2 s on 4 vCPUs (AMD EPYC).", "Together these used 18 vCPU-hours."]}}